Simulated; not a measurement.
{"formula": "Cu2HgGeS4", "space_group": "Pmn2_1", "property": "band gap under pressure", "method": {"name": "r²SCAN, from cells of slightly less and more volume with the shape and atoms relaxed, at 0 K", "program": "dft", "known_error": "In our tests of r²SCAN on nine mostly stiff crystals without moments, the gap's dE/d ln V was on average 1.0 eV from the measured one and its dE/dP 7 meV per GPa, though a soft crystal's error per GPa can be many times that."}, "notes": ["The remaining notes are on the crystal's structure and ground state.", "The ground state's two gaps alone don't show whether spin–orbit coupling has inverted the bands.", "r²SCAN puts Cu's and Ag's filled d levels too high, so such a compound's gap is typically 0.6 to 1.1 eV too narrow, and can close."], "caution": "Some of these results are doubtful; see the notes after them.", "values": {"gap_slope_with_pressure_meV_per_GPa": 44.8, "gap_slope_with_log_volume_eV": -3.37, "least_direct_gap_slope_with_log_volume_eV": -3.37, "hydrostatic_bulk_modulus_GPa": 75.4}, "structure": {"cell": {"a": 7.705, "b": 6.544, "c": 6.315}, "sites": [["Cu", "4b", 0.2494, 0.17, 0], ["Hg", "2a", 0, 0.3448, 0.4949], ["Ge", "2a", 0, 0.6776, 0.0033], ["S", "2a", 0, 0.3433, 0.0911], ["S", "2a", 0, 0.7089, 0.6479], ["S", "4b", 0.2297, 0.8447, 0.1381]], "relaxed_in": "r²SCAN", "starting_structure": "a calculated one from the Materials Project"}, "ground_state": {"method": "r²SCAN", "program": "dft", "energy_above_hull_meV_per_atom": 1, "band_gap_eV": 0.36, "band_gap_with_spin_orbit_eV": 0.34, "magnetic_order": "none"}, "notes_on_the_results": {"notes": ["With 1% less and more volume (steps of 0.01 in ln V), and the shape and atoms relaxed, the pressure changes by +0.77 and −0.73 GPa, which is a bulk modulus of 75.4 GPa. Each 1% of volume changes a by 0.33%, b by 0.38% and c by 0.29%.", "The r²SCAN gap changes by +34 meV when squeezed and by −33 meV when stretched, so dE/d ln V is −3.37 eV and dE/dP is 44.8 meV per GPa.", "The gap stays direct, so the least direct gap has nearly the same slope.", "Spin–orbit coupling may invert the bands, and these values, which leave it out, could then be far off."]}, "run_times": {"this_property": ["r²SCAN relaxation in a fixed cell, 6 runs (16 atoms, 120 k-points): from 20 s (2 steps) to 71 s (6 steps) on 16 vCPUs, summing to 4.2 min.", "r²SCAN single point with band energies, 3 runs (16 atoms, 72 k-points, bands at 47 k-points): 15 to 29 s each on 16 vCPUs (AMD EPYC), summing to 60 s.", "Together these used 83 vCPU-minutes."]}}